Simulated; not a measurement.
{"material": "In(101) on HfSiO₄(101) (zircon structure)", "family": "metal films on oxides and halides", "design": {"metal": "In(101)", "substrate": "HfSiO4(101)"}, "interface": "In(101) on HfSiO₄(101) (zircon structure)", "metal_structure": "body-centred tetragonal", "model": "A clean film on a clean face, at 0 K. It is strained to a common cell with at least six of its atoms to a layer, and never to a smaller one or a multiple of that, even where the two lattices match, so it usually meets the face at many different sites. The work of adhesion is the work to part them, or twice the metal's surface energy if that is less. The contact angle follows from it by the Young–Dupré equation.", "method": "r²SCAN+rVV10 with PAW at 450 eV, in the DFT code. The learned potential PET-MAD searched for the face's reconstruction and the film's placing, and DFT relaxed the lowest that it found, with the ceramic's lower half held and the film's outer layers rigid. There is no dipole correction. Each material's crystal and surface energy, and an insulator's band edges, were calculated once beforehand, and aren't among this design's timed runs.", "check_against_measurements": {"summary": "The work of adhesion was compared with published wetting, mostly read at second hand (Harding 1970, Ogino 1973, Li 1992, Gladkikh 2015, and others). Nearly all is of liquid drops, whose works were divided by 0.78, the median ratio of the liquids' measured tensions to the calculated surface energies. On 46 pairs, changes were 0.73 J/m² off, against 0.84 for predicting none, but changes of substrate alone were no better than predicting none, and Fe, Co and Ni on silica came out about 1 J/m² too low. So the least change is supported only for a change of metal. A single contact angle, fitted to all pairs, does better, at 0.60. Pairs that reacted in the laboratory were left out, though some are allowed here, such as Ti on MgO. The angle was not scored, and the height and the barrier are unchecked. Three pairs that were found later, on Y₂O₃ and BaTiO₃, were missed by 0.4 to 0.6 J/m², and leave those figures nearly as they are. Only 16 of the listed crystals were compared, so the rest are unchecked, as are films of Sb, Bi and compounds.", "properties": {"work of adhesion": {"bar": "missed, with an error in a change of 0.73 J/m² where at most 0.45 was allowed, and 73% of signs right where 80% were needed", "least_change_taken_as_resolved": "0.8 J/m²"}}, "failed": {"a work of adhesion's change between two substrates": "an error in a change of 0.68 J/m², against a bar of 0.45 and 0.60 for predicting no change"}}, "caution": "Some of these results are doubtful; see the notes after them.", "work_of_adhesion_J_per_m2": 0.91, "work_to_part_J_per_m2": 0.91, "work_to_part_before_sides_relax_J_per_m2": 1.34, "work_to_part_by_PET_MAD_J_per_m2": 0.77, "contact_angle_degrees": 41, "metal_surface_energy_J_per_m2": 0.52, "ceramic_surface_energy_mean_of_both_faces_J_per_m2": 2.01, "first_layer_above_highest_ceramic_atom_angstrom": 2.5, "first_layer_to_nearest_ceramic_atom": {"In–Hf": {"least_angstrom": 3.05, "mean_angstrom": 3.47}, "In–O": {"least_angstrom": 2.3, "mean_angstrom": 3.14}, "In–Si": {"least_angstrom": 3.1, "mean_angstrom": 4.0}}, "in_the_top_angstrom_of_a_cell_of_the_bare_face": "4 O, 1 Hf and 1 Si", "area_angstrom2": 87.4, "film_principal_strains": [-0.0261, -0.0555], "angle_as_laid_between_film_shortest_in_plane_bond_and_face_shortest_repeat_degrees": 30.5, "k_mesh": [5, 2, 1], "electron_barrier_with_HSE06_edges_eV": 2.91, "ceramic_HSE06_gap_on_its_mesh_eV": 7.3, "barrier_range_over_the_middle_atoms_eV": 0.83, "barrier_definition": "The bulk's HSE06 conduction edge, lined up on the electrostatic potential at the slab's middle atoms, less the slab's r²SCAN+rVV10 Fermi level. The range is the span of those atoms' line-ups. That span is between single sites of a thin, relaxed slab, and isn't the mean's error. In 173 test designs the innermost atoms alone moved the mean by at most about 0.25 eV.", "bulk_HSE06_and_r2SCAN_edges_seconds_on_16_CPUs": 36, "structure_relaxed_by_PET_MAD": {"cell_angstrom": [[5.518, 0.0, 0.0], [0.684, 15.834, 0.0], [0.0, 0.0, 29.636]], "elements": ["Hf", "Hf", "Hf", "O", "O", "O", "O", "O", "O", "O", "O", "O", "O", "O", "O", "Si", "Si", "Si", "Si", "Si", "Si", "O", "O", "O", "O", "O", "O", "O", "O", "O", "O", "O", "O", "Hf", "Hf", "Hf", "Hf", "Hf", "Hf", "O", "O", "O", "O", "O", "O", "O", "O", "O", "O", "O", "O", "Si", "Si", "Si", "Si", "Si", "Si", "O", "O", "O", "O", "O", "O", "O", "O", "O", "O", "O", "O", "Hf", "Hf", "Hf", "In", "In", "In", "In", "In", "In", "In", "In", "In", "In", "In", "In", "In", "In", "In", "In", "In", "In", "In", "In", "In", "In", "In", "In", "In", "In", "In", "In", "In", "In", "In", "In", "In", "In", "In", "In", "In", "In", "In", "In"], "positions_angstrom": [[0.787, 1.461, 5.626], [4.694, 6.739, 5.626], [3.083, 12.017, 5.626], [1.772, 3.197, 5.501], [5.679, 8.475, 5.501], [4.068, 13.753, 5.501], [3.321, 5.29, 5.5], [1.71, 10.568, 5.5], [4.933, 0.012, 5.5], [4.683, 2.662, 5.895], [3.071, 7.94, 5.895], [1.46, 13.218, 5.895], [2.343, 0.309, 6.289], [0.731, 5.587, 6.289], [4.638, 10.865, 6.289], [2.073, 4.594, 6.246], [0.462, 9.872, 6.246], [4.368, 15.15, 6.246], [4.738, 2.62, 7.476], [3.127, 7.898, 7.476], [1.516, 13.176, 7.476], [0.556, 1.631, 7.64], [4.463, 6.909, 7.64], [2.851, 12.187, 7.64], [2.191, 4.507, 7.919], [0.579, 9.785, 7.919], [4.486, 15.063, 7.919], [3.47, 2.039, 8.279], [1.858, 7.317, 8.279], [5.765, 12.595, 8.279], [4.924, 4.003, 8.279], [3.313, 9.281, 8.279], [1.701, 14.559, 8.279], [2.064, 0.515, 8.593], [0.452, 5.793, 8.593], [4.359, 11.071, 8.593], [3.147, 3.802, 9.63], [1.538, 9.073, 9.628], [5.449, 14.349, 9.613], [0.306, 0.287, 10.05], [4.204, 5.577, 10.051], [2.602, 10.854, 10.048], [1.767, 2.249, 10.044], [5.672, 7.536, 10.049], [4.064, 12.82, 10.047], [1.438, 5.041, 10.32], [5.359, 10.329, 10.314], [3.757, 15.597, 10.313], [4.649, 2.683, 10.707], [3.048, 7.987, 10.711], [1.428, 13.252, 10.695], [0.449, 1.709, 10.805], [4.355, 6.993, 10.818], [2.746, 12.272, 10.806], [1.547, 5.004, 11.964], [5.434, 10.26, 11.953], [3.835, 15.535, 11.942], [2.851, 4.005, 12.022], [1.228, 9.299, 12.05], [5.135, 14.571, 12.084], [0.517, 1.655, 12.428], [4.435, 6.953, 12.439], [2.812, 12.245, 12.428], [0.249, 4.377, 12.719], [4.131, 9.684, 12.707], [2.51, 14.976, 12.698], [3.331, 1.132, 12.696], [1.79, 6.418, 12.68], [5.644, 11.694, 12.687], [4.362, 2.907, 12.801], [2.738, 8.193, 12.805], [1.136, 13.451, 12.791], [5.709, 17.796, 15.907], [4.283, 14.853, 15.738], [3.925, 11.632, 14.383], [4.212, 8.603, 15.825], [4.817, 5.831, 14.384], [7.861, 16.749, 14.244], [6.937, 13.337, 15.864], [6.872, 10.115, 15.595], [7.219, 6.79, 15.764], [8.897, 19.666, 15.531], [5.219, 16.376, 18.481], [5.035, 13.212, 18.432], [4.947, 10.136, 18.441], [4.881, 6.921, 18.426], [5.487, 19.677, 18.386], [7.902, 14.89, 18.4], [7.783, 11.672, 18.35], [7.644, 8.534, 18.445], [7.622, 5.313, 18.422], [8.11, 18.022, 18.312], [5.298, 16.472, 21.437], [5.161, 13.305, 21.437], [5.024, 10.139, 21.437], [4.888, 6.972, 21.437], [4.751, 3.805, 21.437], [7.989, 14.889, 21.437], [7.852, 11.722, 21.437], [7.715, 8.555, 21.437], [7.578, 5.389, 21.437], [8.126, 18.056, 21.437], [3.362, 16.318, 24.136], [3.226, 13.152, 24.136], [3.089, 9.985, 24.136], [2.952, 6.818, 24.136], [2.815, 3.651, 24.136], [6.053, 14.735, 24.136], [5.916, 11.568, 24.136], [5.78, 8.402, 24.136], [5.643, 5.235, 24.136], [6.19, 17.902, 24.136]]}, "structure_relaxed_by_DFT": {"cell_angstrom": [[5.518, 0.0, 0.0], [0.684, 15.834, 0.0], [0.0, 0.0, 29.636]], "elements": ["Hf", "Hf", "Hf", "O", "O", "O", "O", "O", "O", "O", "O", "O", "O", "O", "O", "Si", "Si", "Si", "Si", "Si", "Si", "O", "O", "O", "O", "O", "O", "O", "O", "O", "O", "O", "O", "Hf", "Hf", "Hf", "Hf", "Hf", "Hf", "O", "O", "O", "O", "O", "O", "O", "O", "O", "O", "O", "O", "Si", "Si", "Si", "Si", "Si", "Si", "O", "O", "O", "O", "O", "O", "O", "O", "O", "O", "O", "O", "Hf", "Hf", "Hf", "In", "In", "In", "In", "In", "In", "In", "In", "In", "In", "In", "In", "In", "In", "In", "In", "In", "In", "In", "In", "In", "In", "In", "In", "In", "In", "In", "In", "In", "In", "In", "In", "In", "In", "In", "In", "In", "In", "In", "In"], "positions_angstrom": [[0.787, 1.461, 5.626], [4.694, 6.739, 5.626], [3.083, 12.017, 5.626], [1.772, 3.197, 5.501], [5.679, 8.475, 5.501], [4.068, 13.753, 5.501], [3.321, 5.29, 5.5], [1.71, 10.568, 5.5], [4.933, 0.012, 5.5], [4.683, 2.662, 5.895], [3.071, 7.94, 5.895], [1.46, 13.218, 5.895], [2.343, 0.309, 6.289], [0.731, 5.587, 6.289], [4.638, 10.865, 6.289], [2.073, 4.594, 6.246], [0.462, 9.872, 6.246], [4.368, 15.15, 6.246], [4.738, 2.62, 7.476], [3.127, 7.898, 7.476], [1.516, 13.176, 7.476], [0.556, 1.631, 7.64], [4.463, 6.909, 7.64], [2.851, 12.187, 7.64], [2.191, 4.507, 7.919], [0.579, 9.785, 7.919], [4.486, 15.063, 7.919], [3.47, 2.039, 8.279], [1.858, 7.317, 8.279], [5.765, 12.595, 8.279], [4.924, 4.003, 8.279], [3.313, 9.281, 8.279], [1.701, 14.559, 8.279], [2.064, 0.515, 8.593], [0.452, 5.793, 8.593], [4.359, 11.071, 8.593], [3.157, 3.792, 9.656], [1.547, 9.066, 9.654], [5.456, 14.347, 9.641], [0.307, 0.296, 10.032], [4.21, 5.581, 10.032], [2.606, 10.857, 10.024], [1.761, 2.248, 10.024], [5.669, 7.533, 10.035], [4.06, 12.817, 10.025], [1.438, 5.039, 10.288], [5.357, 10.336, 10.288], [3.749, 15.606, 10.29], [4.651, 2.685, 10.689], [3.051, 7.984, 10.681], [1.434, 13.248, 10.661], [0.448, 1.713, 10.808], [4.352, 6.994, 10.817], [2.747, 12.271, 10.798], [1.555, 4.998, 11.934], [5.437, 10.262, 11.932], [3.839, 15.54, 11.928], [2.868, 4.005, 11.962], [1.241, 9.298, 11.986], [5.152, 14.569, 12.007], [0.523, 1.664, 12.424], [4.423, 6.944, 12.434], [2.813, 12.239, 12.414], [0.264, 4.365, 12.673], [4.136, 9.653, 12.648], [2.525, 14.951, 12.658], [3.356, 1.139, 12.652], [1.794, 6.428, 12.602], [5.654, 11.699, 12.641], [4.373, 2.912, 12.821], [2.735, 8.194, 12.814], [1.149, 13.453, 12.782], [5.589, 17.755, 15.856], [4.238, 14.836, 15.737], [3.944, 11.716, 14.467], [4.235, 8.709, 15.732], [4.788, 5.854, 14.424], [7.892, 16.808, 14.348], [6.918, 13.346, 15.822], [6.892, 10.208, 15.597], [7.229, 6.884, 15.684], [8.853, 19.734, 15.511], [5.227, 16.33, 18.432], [5.024, 13.179, 18.358], [4.962, 10.092, 18.39], [4.882, 6.905, 18.355], [5.461, 19.646, 18.303], [7.897, 14.831, 18.344], [7.775, 11.639, 18.347], [7.663, 8.508, 18.318], [7.6, 5.294, 18.333], [8.094, 17.967, 18.296], [5.284, 16.443, 21.351], [5.147, 13.276, 21.351], [5.01, 10.11, 21.351], [4.874, 6.943, 21.351], [4.737, 3.776, 21.351], [7.975, 14.86, 21.351], [7.838, 11.693, 21.351], [7.701, 8.526, 21.351], [7.564, 5.359, 21.351], [8.111, 18.026, 21.351], [3.348, 16.289, 24.05], [3.212, 13.122, 24.05], [3.075, 9.956, 24.05], [2.938, 6.789, 24.05], [2.801, 3.622, 24.05], [6.039, 14.706, 24.05], [5.902, 11.539, 24.05], [5.766, 8.372, 24.05], [5.629, 5.206, 24.05], [6.176, 17.872, 24.05]]}, "notes_on_the_results": {"known_limit": "The work to part is the strained film's, while the metal's surface energy is the unstrained one. The contact angle, the cap on the work of adhesion and any interface energy therefore mix the two, and may be biased where the strain changes the film's area by over 5%, as it does in this cell. The size of that bias wasn't calculated. Some atoms of the film's first layer have been pulled away from its other layers, to over 1.3 times their distance as laid. Parting the film just behind that layer wasn't calculated.", "warnings": ["The first layer's atoms have moved sideways against one another by 0.6 Å in rms, so that layer has turned or rearranged under the rest of the film, and the results are for that structure. In PET-MAD this placing takes 0.77 J/m² to part, against a median of 0.74 for all 16.", "In every placing that PET-MAD tried, some atom left its layer, so this interface is not abrupt."]}, "run_times": ["search of a film's placings with PET-MAD (112 atoms): 127 s on 16 vCPUs (Intel Xeon).", "r²SCAN+rVV10 relaxation of a slab, 5 runs (40 to 112 atoms): 32 to 879 s each on 16 vCPUs (AMD EPYC, Intel Xeon).", "r²SCAN+rVV10 levels of a slab (112 atoms): 110 s on 16 vCPUs (Intel Xeon)."]}